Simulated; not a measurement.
{"formula": "Pt2ZnAl2", "space_group": "P4/mbm", "property": "relaxed structure and formation energy", "method": {"name": "r²SCAN", "program": "our DFT code", "known_error": "On alloys and other crystals with few anions or none in our tests, it missed measured formation enthalpies by 0.05 eV per atom and volumes by 1.5% on average. Its competing phases and elements may have used any of our builds. Put on one zero, their energies agreed within 0.13 meV per atom in nine of ten, but about one magnetic run in fifty ended in another state."}, "notes": ["A learned potential took the relaxation's first steps, and DFT finished it. No distortion of lower symmetry was looked for, except any that an order of spins or orbitals brings, so the crystal may be unstable against one.", "The values with spin–orbit coupling rest on a further run, with no atom moved. All the others leave it out. In our tests on six compounds, our DFT code and VASP differed by 0.01 eV per atom on average in the coupling's effect on the formation energy.", "The hull is built from a list of measured and predicted phases of these elements, in the same method. Most of those were relaxed by a learned potential and then loosely by DFT, which in a few left the potential's cell as it was.", "In our tests the cohesive energies of 22 transition metals missed by 0.4 eV per atom on average, and a compound carries its elements' errors in proportion.", "The states at the Fermi level are averaged over about 0.1 eV.", "The formation energy is relative to fcc Pt, hcp Zn and fcc Al."], "caution": "Some of these results are doubtful; see the notes after them.", "structure": {"cell": {"a": 7.202, "c": 2.946}, "sites": [["Pt", "4g", 0.1521, 0.6521, 0], ["Zn", "2a", 0, 0, 0], ["Al", "4h", 0.3549, 0.8549, 0.5]], "relaxed_in": "r²SCAN", "before_relaxation": {"source": "a calculated one from the Alexandria database", "space_group": "P4/mbm", "cell": {"a": 7.194, "c": 3.025}, "sites": [["Pt", "4g", 0.1507, 0.6507, 0], ["Zn", "2a", 0, 0, 0], ["Al", "4h", 0.3535, 0.8535, 0.5]]}}, "values": {"formation_energy_eV_per_atom": -0.809, "energy_above_hull_meV_per_atom": 113, "cohesive_energy_eV_per_atom": 4.81, "band_gap_eV": 0.0, "states_at_fermi_level_per_eV_per_atom": 0.23, "unenhanced_sommerfeld_coefficient_mJ_per_K2_per_mol_of_atoms": 0.55, "density_g_per_cm3": 11.08, "volume_Å3_per_atom": 15.28, "magnetic_order": "none", "formation_energy_with_spin_orbit_eV_per_atom": -0.785, "band_gap_with_spin_orbit_eV": 0.0, "states_at_fermi_level_with_spin_orbit_per_eV_per_atom": 0.24, "dimensions_of_bonding": 3, "is_polar": false, "nearest_neighbours_Å": {"Pt–Al": 2.54, "Pt–Zn": 2.73}, "neighbours": {"Pt": "6 Al (2 at 2.54 and 4 at 2.60 Å), 2 Zn at 2.73 Å and 2 Pt at 2.95 Å", "Zn": "4 Pt at 2.73 Å, 2 Zn at 2.95 Å and 8 Al at 3.13 Å", "Al": "6 Pt (2 at 2.54 and 4 at 2.60 Å), 3 Al (2 at 2.95 and 1 at 2.96 Å) and 4 Zn at 3.13 Å"}, "lowest_mixture_of_other_formulas": [{"formula": "PtAl", "space_group": "P2_13", "share_of_atoms": 0.4, "formation_energy_eV_per_atom": -1.11, "structure_is_from": "the Materials Project"}, {"formula": "Pt2Al3", "space_group": "P-3m1", "share_of_atoms": 0.333, "formation_energy_eV_per_atom": -1.083, "structure_is_from": "the Materials Project"}, {"formula": "PtZn3", "space_group": "I4/mmm", "share_of_atoms": 0.267, "formation_energy_eV_per_atom": -0.441, "structure_is_from": "the Materials Project"}], "energy_above_that_mixture_meV_per_atom": 113}, "notes_on_the_results": {"notes": ["Another structure of this formula, one from Alexandria in space group P-3m1, lies 93 meV per atom below the crystal. That structure has a formation energy of −0.902 eV per atom and 16.0 Å³ per atom, and is listed with 5 atoms in its primitive cell. On its own mesh of k-points, that structure's gap is zero in r²SCAN.", "No lower state came from starting with parallel spins."]}, "run_times": {"relaxation_and_ground_state": ["The learned potential PET-MAD, first guess at the structure, which DFT may not use (10 atoms): 14 s on 4 vCPUs (AMD EPYC).", "Our DFT code, r²SCAN single point, 5 runs (10 atoms): from 4 s (216 k-points, light settings) to 12 s (550 k-points) on 4 vCPUs, summing to 48 s.", "Our DFT code, r²SCAN relaxation (10 atoms, 252 k-points, 7 steps): 16 s on 4 vCPUs (AMD EPYC).", "Our DFT code, r²SCAN relaxation (10 atoms, 550 k-points, 4 steps): 11 s on 16 vCPUs (Intel Xeon).", "Our DFT code, r²SCAN single point with band energies (10 atoms, 288 k-points, bands at 168 k-points): 6 s on 16 vCPUs (AMD EPYC).", "Our DFT code, r²SCAN single point with density of states (10 atoms, 162 k-points, 1,296-point k-mesh for the density of states): 23 s on 4 vCPUs (AMD EPYC).", "Our DFT code, r²SCAN+SOC single point with density of states (10 atoms, 162 k-points, 1,296-point k-mesh for the density of states): 24 s on 16 vCPUs (Intel Xeon).", "Together these used 18 vCPU-minutes."]}}